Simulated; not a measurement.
{"formula": "Mg6MnFeO8", "space_group": "P4/mmm", "property": "magnetic ordering temperature, exchange couplings and magnons", "method": {"name": "r²SCAN linear response, with a classical Monte Carlo", "program": "The DFT code and UppASD 6.0.2"}, "notes": ["These values belong to the calculated collinear order, which may well not be the real one, and another order would have others.", "The spins are turned slightly, with all the electrons free to relax, and the energy is mapped on E = −Σ J e·e over pairs of unit vectors, so a positive J favours parallel spins.", "The magnons are from linear spin-wave theory without anisotropy.", "The response leaves out the U with which the crystal was relaxed.", "The Curie–Weiss temperature is much rougher than an ordering temperature, and can have the wrong sign where couplings compete.", "A coupling's neighbours are the number of such pairs that an atom of its first site has, on average.", "The remaining notes are on the crystal's structure and ground state.", "In our tests on oxides, the gap in r²SCAN with a U missed measured ones by 0.5 eV on average, and was about as often too wide as too narrow.", "r²SCAN+U can choose the wrong magnetic order, or give one to a crystal that really has none."], "caution": "The crystal's structure or ground state is in some doubt; see the notes after the results.", "values": {"neel_temperature_K": 309, "mean_field_temperature_K": 433, "curie_weiss_temperature_K": -434, "model_keeps_the_order": true, "magnon_bandwidth_meV": 61, "fastest_magnon_speed_km_per_s": 20, "mean_spins_with_what_they_induce_μB": {"Mn": 4.9, "Fe": 3.9}, "chief_couplings": [{"pair": "Mn–Fe", "distance_Å": 4.24, "neighbours": 2, "spins": "opposed", "J_meV": -21.4}, {"pair": "Mn–Fe", "distance_Å": 6.03, "neighbours": 8, "spins": "parallel", "J_meV": -0.18}, {"pair": "Mn–Mn", "distance_Å": 4.28, "neighbours": 4, "spins": "opposed", "J_meV": -16.0}, {"pair": "Fe–Fe", "distance_Å": 4.28, "neighbours": 4, "spins": "opposed", "J_meV": -19.0}, {"pair": "Fe–Fe", "distance_Å": 6.06, "neighbours": 4, "spins": "parallel", "J_meV": -0.44}]}, "structure": {"cell": {"a": 4.283, "c": 8.477}, "sites": [["Mg", "1a", 0, 0, 0], ["Mg", "1b", 0, 0, 0.5], ["Mg", "4i", 0, 0.5, 0.2528], ["Mn", "1c", 0.5, 0.5, 0], ["Fe", "1d", 0.5, 0.5, 0.5], ["O", "2e", 0, 0.5, 0.5], ["O", "2f", 0, 0.5, 0], ["O", "2g", 0, 0, 0.2493], ["O", "2h", 0.5, 0.5, 0.2554]], "relaxed_in": "r²SCAN+U (U = 1.7 eV on Mn and 2.5 eV on Fe)", "starting_structure": "a calculated one from the Materials Project"}, "ground_state": {"method": "r²SCAN+U", "program": "dft", "energy_above_hull_meV_per_atom": 27, "magnetic_order": "antiferromagnetic", "kind_of_order_is_decided_in_this_method": false}, "notes_on_the_results": {"notes": ["In this calculation it is an insulator.", "All of one atom's couplings add up to: Mn +105, Fe +118 meV. In such a sum each counts as positive where it favours this order. The model fades them out between 7 and 14 Å, and each sum is of the faded ones, though the chief couplings are given whole. In the model, parallel spins lie 113 meV per spin above this order, with the structure held.", "In the model this order is stable against every small turn, so no spiral, canting or other order lies lower.", "The response is on a k-mesh of 64 points, with a smearing of 0.05 eV.", "With the same couplings, quantum spins that all had one S would have mean-field and Curie–Weiss temperatures (S + 1)/S times as large as these classical ones. But the model's moments differ in size, and if the real spins do too, no such factor holds.", "For Cr, Mn, Fe and Ni, r²SCAN's couplings are usually too strong (judging by Alaei et al., arXiv:2504.15764). Classical spins order too low, which partly hides that in the temperature.", "The remaining notes are on the crystal's structure and ground state.", "The lowest calculated mixture of competing phases rests on the fitted energy of Fe, with which that metal's compounds are usually off by 0.1 eV for each of its atoms, and seldom by over 0.3. Alloys and other metal-rich compounds of Fe are left out in r²SCAN+U, and one of them might lower the mixture.", "The magnetic order is undecided, since a last start reached a state below the one that is given, and no other orders were tried there.", "Relaxed from bonds that are long and short in turn from ion to ion, which the starting structure's symmetry forbids, the crystal reaches a state with opposed spins that lies 5.9 meV per Mn or Fe atom below the state that is given, with a gap of about 2.7 eV. That shifts atoms by up to 0.07 Å, and the gain includes any tilts or other moves that come with it. So it would distort, and the values are the undistorted crystal's."]}, "run_times": {"this_property": ["r²SCAN single point (32 atoms, 64 k-points, spin-polarised, light settings): 41 s on 4 vCPUs (AMD EPYC).", "r²SCAN single point with exchange couplings (32 atoms, 64 k-points, spin-polarised): 78 s on 16 vCPUs (Intel Xeon).", "UppASD, classical Heisenberg Monte Carlo temperature scan with the model's ground state and spin waves (4 spins and 292 couplings per cell, supercells of some thousands of spins): 91 s on 2 vCPUs (AMD EPYC).", "Together these used 27 vCPU-minutes."]}}